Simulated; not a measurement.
{"formula": "Bi2CuO4", "space_group": "I4/mmm", "property": "altermagnetism and spin splitting", "method": {"name": "r²SCAN+U (U = 3 eV on Cu)", "program": "dft", "known_error": "Its classing of a given order agreed with a second analysis for all 137 antiferromagnets in our tests, so it is as sure as the calculated order and structure."}, "notes": ["In the calculated order, spins are opposed in all of the Cu–Cu pairs at 3.93 Å and in none at 5.56 Å. The real crystal's pattern can be another.", "The values leave out spin–orbit coupling.", "The remaining notes are on the crystal's structure and ground state.", "In our tests on ten oxides and oxychlorides of divalent Cu, the gap in r²SCAN with a U missed measured ones by 0.4 eV on average, and was from 1.0 too narrow to 0.4 too wide.", "r²SCAN+U can choose the wrong magnetic order, or give one to a crystal that really has none.", "Where Cu is beyond divalent, the gap and the moments can be false: r²SCAN with a U gave both to LaCuO₃, whose films are paramagnetic metals (Wang et al., arXiv:2504.07369, 2025)."], "caution": "The crystal's structure or ground state is in some doubt; see the notes after the results.", "values": {"is_altermagnet": false, "largest_spin_moment_within_a_sphere_μB": 0.57}, "measured": ["Measured on Bi2CuO4 (P4/ncc): ordered moment 0.63 μB (for Cu, very low temperature).", "Measured on CuBi2O4 (P4/ncc): ordered moment 0.85 μB (for Cu, by neutron diffraction)."], "structure": {"cell": {"a": 3.934, "c": 12.42}, "sites": [["Bi", "4e", 0, 0, 0.3519], ["Cu", "2a", 0, 0, 0], ["O", "4c", 0, 0.5, 0], ["O", "4d", 0, 0.5, 0.25]], "relaxed_in": "r²SCAN+U (U = 3 eV on Cu)", "starting_structure": "a calculated one from the Alexandria database"}, "ground_state": {"method": "r²SCAN+U", "program": "dft", "energy_above_hull_meV_per_atom": 121, "magnetic_order": "antiferromagnetic"}, "notes_on_the_results": {"notes": ["It isn't an altermagnet, since a translation takes one spin's atoms to the other's, which makes the two spins' bands the same at every k-point. None of the orders that were searched is one.", "The remaining notes are on the crystal's structure and ground state.", "The crystal lies 121 meV per atom above another structure of this formula, a measured one (COD 1006031) in space group P4/ncc."]}}